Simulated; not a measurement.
{"formula": "Li2CaZnF6", "space_group": "R3", "property": "spin–orbit splittings at the band edges", "method": {"name": "r²SCAN with spin–orbit coupling", "program": "dft", "known_error": "In our tests on 11 semiconductors with no atom heavier than tellurium, r²SCAN's split-off energies were typically 5% under the measured ones (in Carrier and Wei, arXiv:cond-mat/0403409), while its gaps are usually too narrow, and its spin splittings have had only one test against measurement (Sakano et al., arXiv:1205.3005)."}, "notes": ["The bands, and so the gap, were made self-consistent with spin–orbit coupling, with no atom moved.", "Coordinates of k are in the reciprocal axes of the conventional cell.", "The remaining notes are on the crystal's structure and ground state.", "The gap of a halide in r²SCAN is typically 25 to 35% too narrow, by our tests."], "structure": {"cell": {"a": 5.228, "c": 14.049}, "sites": [["Li", "3a", 0, 0, 0], ["Li", "3a", 0, 0, 0.4969], ["Ca", "3a", 0, 0, 0.2146], ["Zn", "3a", 0, 0, 0.7054], ["F", "9b", 0.0079, 0.3228, 0.1011], ["F", "9b", 0.0195, 0.6177, 0.2723]], "relaxed_in": "r²SCAN", "starting_structure": "a calculated one from the Alexandria database"}, "values": {"r²SCAN_gap_without_the_coupling_eV": 6.46, "r²SCAN_gap_with_the_coupling_eV": 6.45, "valence_top_at": "near k = (0, 0, 0.75)", "conduction_bottom_at": "Γ", "valence_spin_splitting_meV": 2, "conduction_spin_splitting_meV": 0, "conduction_spin_splitting_coefficient_α_eV_Å": "under 0.05"}, "ground_state": {"method": "r²SCAN", "program": "dft", "energy_above_hull_meV_per_atom": 50, "magnetic_order": "none"}, "notes_on_the_results": {"notes": ["Without the coupling, neither edge is a threefold level that lies clear of the other bands, so no split-off energy is given.", "Spins at the valence edge: the band's two branches lie 2.0 meV apart. The edge is a valley away from the k-points at which time reversal makes them meet, so it has no linear coefficient. Of such points the band comes nearest to the edge at the zone-boundary point k = (0, 0, 1.5), 49 meV lower, near which its branches part by 2αk, with α of 0.23 eV Å along [0 0 1] and next to nothing across it.", "Spins at the conduction edge: the band's two branches lie within 1 meV of each other. Near Γ they have no splitting that is linear in k, or one with a coefficient under 0.05 eV Å."]}, "run_times": {"this_property": ["r²SCAN+SOC single point with band energies (10 atoms, 98 k-points, with a search for the band edges over many further k-points): 7 s on 16 vCPUs (AMD EPYC)."]}}